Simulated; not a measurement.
{"formula": "RbLaMgBr6", "space_group": "P-31c", "property": "orbital make-up of the electronic states", "method": {"name": "r²SCAN+rVV10, with Löwdin's projections of the states", "program": "our DFT code", "known_error": "In our tests on 61 crystals, our DFT code and VASP agreed within 0.05 eV on a centre and 1 point on a share nine times in ten, but another choice of orbitals often changes a share by 10 to 60% of itself, and typically moves a centre by 0.1 eV, or by 0.3 for an early metal's d and 0.7 for a metal's p."}, "notes": ["Our DFT code projects the states on free atoms' orbitals, made orthogonal by Löwdin's method, and our own script averages over energy, so counts and shares are approximate.", "A shell's centre is the mean energy of the middle 80% of its filled states, over all its element's atoms, and its marks are the means around their 10% and 90% points. Its count includes its share of the bonds, so a formally empty shell has one too.", "Energies are from the valence-band top, and states are counted down to −12 eV, or −17 for Rb 4p, La 5d and Br 4p. A shell may have gaps between its marks, so its centre is a mean and needn't be a level. Weight in a distant band can pull a mark far out, and the centre too.", "The shares of the highest filled and the lowest empty state are means over any states that are degenerate with them. Those within 0.3 eV can differ, since a flatter band nearby can outweigh that state.", "The rest of the states lies in shells that aren't named, such as most elements' outer s, or in no orbital, as between the atoms. Most metals' empty p shells aren't projected on, so their neighbours' counts and shares take in part of that weight.", "The d shell of La is wide enough to take in part of the neighbours' states, so its weight in the filled states can be too high.", "The f shell of La is empty in the free atom, so its count is mixed in from other states, and its weight in the filled states depends much on the projection.", "r²SCAN puts the empty f levels of La too low, so their share of the lowest empty states can be too high.", "These states are calculated without spin–orbit coupling, which would split Br 4p and Rb 4p.", "The remaining notes are on the crystal's structure and ground state.", "The gap of a halide in r²SCAN+rVV10 is typically 25 to 35% too narrow, by our tests."], "values": {"filled_shells": {"Rb 4p": {"electrons_per_atom": 6.0, "centre_eV": -8.69, "lower_mark_eV": -8.7, "upper_mark_eV": -8.7}, "La 5d": {"electrons_per_atom": 1.6, "centre_eV": null, "lower_mark_eV": null, "upper_mark_eV": -0.5}, "La 4f": {"electrons_per_atom": 0.2, "centre_eV": -0.48, "lower_mark_eV": -1.5, "upper_mark_eV": -0.1}, "Br 4p": {"electrons_per_atom": 5.6, "centre_eV": -0.9, "lower_mark_eV": -2.1, "upper_mark_eV": -0.1}}, "shares_within_0.3_eV_of_the_valence_band_top_percent": {"Br 4p": 97, "La 5d": 1, "La 4f": 1, "the rest": 1}, "shares_within_0.3_eV_of_the_conduction_band_bottom_percent": {"La 4f": 97, "Br 4p": 1, "La 5d": 1, "the rest": 1}, "shares_of_the_highest_filled_state_percent": {"Br 4p": 97, "La 4f": 2, "the rest": 1}, "shares_of_the_lowest_empty_state_percent": {"La 4f": 99, "the rest": 1}}, "structure": {"cell": {"a": 7.336, "c": 14.213}, "sites": [["Rb", "2b", 0, 0, 0], ["La", "2c", "1/3", "2/3", 0.25], ["Mg", "2d", "2/3", "1/3", 0.25], ["Br", "12i", 0.0266, 0.3863, 0.6374]], "relaxed_in": "r²SCAN+rVV10", "starting_structure": "a calculated one from the Alexandria database"}, "ground_state": {"method": "r²SCAN+rVV10", "program": "our DFT code", "energy_above_hull_meV_per_atom": 73, "magnetic_order": "none"}, "notes_on_the_results": {"notes": ["Part of La 5d lies far down, among the s bands, which pull its lower mark down to −12.8 eV, and can pull its centre too, which comes out at −2.53 eV, so neither is given as a value.", "The highest energy at which Rb 4p holds most of the states is −8.62 eV, and the next band begins 5.75 eV above that."]}, "run_times": {"this_property": ["Our DFT code, r²SCAN+rVV10 single point with density of states (18 atoms, 48 k-points, 324-point k-mesh for the density of states): 27 s on 16 vCPUs (Intel Xeon)."]}}